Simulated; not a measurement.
{"material": "amorphous CaO on monolayer WSe₂", "family": "amorphous insulators on monolayer channels", "design": {"channel": "WSe2", "host": "Ca", "guest": null, "share": 0.5, "nitrogen": 0}, "what": "one periodic stack of partly crystallised CaO and monolayer WSe₂, with two interfaces", "formula": "Ca66W12H8O70Se24", "method": "A stack is periodic, with one perfect trigonal prismatic sheet of 12 formula units between the two faces of a film of the insulator. The film was melted and quenched alone by the learned potential PET-MAD, with every mass set to 25 u, and four hydrogens on each face, which extra anions balance (two H₂O in an oxide). Restraints kept it within 21 Å, the anions apart, and each hydrogen on an anion near its face. That potential, with D3's dispersion, laid the sheet on the film and set the stack's height. Then r²SCAN+rVV10 relaxed its atoms for up to about eight steps at Γ, and r²SCAN at one other k-point lined up the sheet and the film's middle by the potentials at their atoms. The insulator's edges are medians over 6 cells of the glass alone, which PET-MAD quenched and r²SCAN relaxed. They are from PBE0 with 1/ε∞ of exact exchange, in one snapshot of PET-MAD's zero-point and 300 K vibrations. The sheet is cut from the 2H crystal, as r²SCAN+rVV10 relaxes that. Its edges are the free sheet's in HSE06, each moved as spin–orbit coupling moves r²SCAN's. The code is our DFT code, but for the crystal, the spin–orbit shifts and the glass's ε∞, which are VASP's.", "check_against_measurements": {"summary": "This method failed its check, against 20 barriers for holes by photoemission on MoS₂ and WS₂ of one or more layers. A change of insulator was 1.31 eV off (root mean square), where 0.5 was allowed and predicting no change gives 1.28. The values were 1.0 eV off, and the worst, one each of TiO₂ and ZnO, 2.5 eV. Three changes of channel on silica were 0.95 eV off, against 0.57. Six conduction edges by internal photoemission were from 0.4 eV too low to 1.4 eV too high. These figures are from before hydrogen was tethered to the anions in the melt. The channel's gap, which the barrier for electrons subtracts, is unchecked, as are the density, the permittivity and the bonds.", "properties": {}}, "caveats": ["The barriers rest on the dipoles of the film's faces, which the potential and the assumed amount of hydrogen set, and the standard errors leave that out. The potential feels no long-range field, and nothing keeps a film unpolarised. So a stack's barriers are for the film's middle, between faces whose own can differ by 2 eV. An insulator that is grown on a sheet may meet it quite differently, and its screening of the sheet's gap isn't included.", "A stack has a gap if r²SCAN gives it over 0.3 eV at its one k-point. The others are averaged in, and the mean is unsound if they are the majority.", "By our own rule, a cell is partly crystallised if its cations' strongest Bragg peak is over half a perfect crystal's. Glassy ones have 0.15 to 0.4 of it, and some lie between.", "The hybrid's gaps of these glasses can miss those of real films by about 2 eV either way. Silica's is 9.9 eV against a measured 8.9 (Afanas'ev and Stesmans, 2000).", "The quick quench leaves defects in some films, such as molecules of water, or silicon with under four anions."], "caution": "Some of these results are doubtful; see the notes after them.", "this_stack": {"electron_barrier_ev": 2.386, "hole_barrier_ev": 0.619, "r2scan_gap_at_one_k_point_ev": 0.963}, "mean_of_all_stacks": {"electron_barrier_ev": 2.471, "hole_barrier_ev": 0.534, "percent_with_a_gap": 81.25}, "partly_crystallised": true, "strongest_bragg_peak_of_the_cations": 0.869, "closest_pair_across_without_hydrogen": {"atoms": "Se–Ca", "angstrom": 3.15}, "hydrogens_on_no_anion": 0, "oxygens_with_two_or_more_hydrogens": 0, "quench_ps": 15.3, "structure_from_learned_potential": {"lattice_angstrom": [[11.424, 0.0, 0.0], [-5.712, 9.894, 0.0], [0.0, 0.0, 27.438]], "sites_fractional": [["W", 0.1508, 0.6552, 0.062], ["Se", 0.817, 0.3212, 0.0024], ["Se", 0.8164, 0.32, 0.1238], ["W", 0.3163, 0.9865, 0.062], ["Se", 0.983, 0.6545, 0.0022], ["Se", 0.9854, 0.6545, 0.1238], ["W", 0.1504, 0.1537, 0.063], ["Se", 0.8185, 0.8228, 0.0035], ["Se", 0.8188, 0.8226, 0.1244], ["W", 0.3194, 0.49, 0.0626], ["Se", 0.9846, 0.1546, 0.0025], ["Se", 0.985, 0.1554, 0.124], ["W", 0.4844, 0.8221, 0.0621], ["Se", 0.1502, 0.4865, 0.0025], ["Se", 0.151, 0.4881, 0.1225], ["W", 0.4861, 0.3221, 0.0632], ["Se", 0.15, 0.9877, 0.0019], ["Se", 0.1515, 0.9871, 0.1232], ["W", 0.6527, 0.6564, 0.0638], ["Se", 0.3187, 0.321, 0.003], ["Se", 0.3181, 0.3229, 0.1225], ["W", 0.8181, 0.989, 0.0634], ["Se", 0.4867, 0.6552, 0.002], ["Se", 0.4846, 0.6563, 0.1231], ["W", 0.6508, 0.154, 0.0627], ["Se", 0.3176, 0.8209, 0.0011], ["Se", 0.3171, 0.8206, 0.1224], ["W", 0.8179, 0.4878, 0.0637], ["Se", 0.4844, 0.1547, 0.0023], ["Se", 0.4831, 0.1527, 0.1226], ["W", 0.9846, 0.8214, 0.0633], ["Se", 0.6527, 0.4902, 0.0036], ["Se", 0.6514, 0.4883, 0.1244], ["W", 0.9827, 0.3201, 0.0632], ["Se", 0.6524, 0.9886, 0.0019], ["Se", 0.65, 0.9875, 0.1233], ["O", 0.1593, 0.6225, 0.3156], ["O", 0.9784, 0.2373, 0.8185], ["O", 0.7932, 0.7172, 0.8885], ["O", 0.0373, 0.2717, 0.6512], ["O", 0.2459, 0.741, 0.8003], ["O", 0.3515, 0.8231, 0.406], ["O", 0.9164, 0.4191, 0.5663], ["Ca", 0.7092, 0.7115, 0.4764], ["Ca", 0.943, 0.9302, 0.3986], ["O", 0.5127, 0.751, 0.324], ["Ca", 0.1764, 0.1233, 0.3114], ["O", 0.296, 0.0541, 0.642], ["Ca", 0.5863, 0.8536, 0.7256], ["Ca", 0.643, 0.6108, 0.3324], ["Ca", 0.3574, 0.7663, 0.4895], ["O", 0.9373, 0.9183, 0.8193], ["O", 0.8307, 0.08, 0.3923], ["Ca", 0.9139, 0.4074, 0.6508], ["O", 0.9303, 0.4214, 0.3972], ["O", 0.291, 0.0411, 0.806], ["Ca", 0.5342, 0.7834, 0.4106], ["O", 0.6826, 0.692, 0.7327], ["Ca", 0.2516, 0.9356, 0.5666], ["O", 0.6058, 0.8667, 0.6432], ["Ca", 0.5892, 0.3667, 0.6467], ["Ca", 0.8104, 0.5656, 0.5644], ["Ca", 0.3688, 0.3396, 0.4015], ["Ca", 0.1615, 0.5842, 0.2319], ["Ca", 0.1123, 0.8274, 0.809], ["O", 0.4858, 0.1655, 0.4045], ["O", 0.5883, 0.9291, 0.4788], ["Ca", 0.3546, 0.6227, 0.8113], ["Ca", 0.0402, 0.2659, 0.5659], ["Ca", 0.5916, 0.8561, 0.5598], ["Ca", 0.2542, 0.4911, 0.6504], ["Ca", 0.671, 0.6769, 0.8168], ["O", 0.7993, 0.5559, 0.651], ["O", 0.911, 0.411, 0.735], ["Ca", 0.3765, 0.2212, 0.5607], ["Ca", 0.403, 0.3967, 0.2362], ["Ca", 0.6727, 0.1888, 0.7282], ["O", 0.8324, 0.5969, 0.3171], ["Ca", 0.8094, 0.0643, 0.6478], ["O", 0.4689, 0.487, 0.8157], ["O", 0.9482, 0.4032, 0.2377], ["O", 0.2477, 0.4653, 0.3995], ["Ca", 0.4906, 0.0595, 0.4763], ["Ca", 0.9203, 0.9123, 0.7342], ["Ca", 0.4711, 0.9856, 0.6374], ["O", 0.9599, 0.9479, 0.3152], ["O", 0.7113, 0.2429, 0.4782], ["Ca", 0.1494, 0.1164, 0.4825], ["Ca", 0.0394, 0.7689, 0.4821], ["Ca", 0.9297, 0.4174, 0.4824], ["O", 0.2447, 0.9722, 0.4848], ["Ca", 0.2697, 0.9795, 0.3995], ["O", 0.1196, 0.6073, 0.6528], ["Ca", 0.7935, 0.5141, 0.897], ["O", 0.922, 0.919, 0.4821], ["O", 0.8113, 0.5756, 0.4806], ["Ca", 0.0171, 0.7506, 0.653], ["Ca", 0.8622, 0.3625, 0.8171], ["O", 0.5889, 0.3976, 0.5626], ["O", 0.8101, 0.0662, 0.5636], ["Ca", 0.9158, 0.454, 0.3113], ["Ca", 0.3534, 0.832, 0.3195], ["Ca", 0.4547, 0.4713, 0.7323], ["Ca", 0.7487, 0.2164, 0.2406], ["Ca", 0.4784, 0.5264, 0.5599], ["Ca", 0.3972, 0.4214, 0.8935], ["Ca", 0.1437, 0.6115, 0.5706], ["O", 0.3232, 0.5351, 0.241], ["O", 0.7977, 0.0452, 0.7326], ["Ca", 0.8047, 0.5572, 0.7374], ["Ca", 0.4406, 0.9534, 0.8043], ["O", 0.2624, 0.9783, 0.3117], ["Ca", 0.1483, 0.6187, 0.3993], ["Ca", 0.6867, 0.7055, 0.6485], ["Ca", 0.7215, 0.2042, 0.3945], ["O", 0.5338, 0.3113, 0.7283], ["Ca", 0.0377, 0.2724, 0.7379], ["O", 0.0114, 0.7535, 0.7363], ["Ca", 0.5429, 0.2786, 0.3303], ["O", 0.7184, 0.2472, 0.3171], ["O", 0.9228, 0.9093, 0.6507], ["O", 0.0326, 0.2683, 0.4806], ["O", 0.244, 0.4722, 0.5672], ["Ca", 0.2603, 0.457, 0.4835], ["O", 0.3772, 0.3558, 0.3169], ["Ca", 0.0723, 0.3488, 0.8903], ["Ca", 0.0397, 0.2715, 0.3991], ["O", 0.5593, 0.3498, 0.8975], ["Ca", 0.8328, 0.5709, 0.3979], ["Ca", 0.1435, 0.1346, 0.8209], ["Ca", 0.9216, 0.9135, 0.5655], ["Ca", 0.5068, 0.7516, 0.2376], ["O", 0.6937, 0.2064, 0.6457], ["Ca", 0.7621, 0.9435, 0.3243], ["O", 0.936, 0.4402, 0.8902], ["Ca", 0.0257, 0.7914, 0.3139], ["O", 0.4793, 0.1006, 0.5569], ["O", 0.4756, 0.9873, 0.7217], ["O", 0.3566, 0.8117, 0.5691], ["O", 0.5679, 0.8258, 0.8083], ["Ca", 0.3154, 0.532, 0.3221], ["O", 0.468, 0.4912, 0.6464], ["Ca", 0.5977, 0.368, 0.4709], ["O", 0.6023, 0.4525, 0.393], ["O", 0.202, 0.2534, 0.8868], ["Ca", 0.3387, 0.0159, 0.2328], ["O", 0.3663, 0.322, 0.4882], ["O", 0.6052, 0.6062, 0.2464], ["O", 0.0276, 0.7654, 0.5684], ["Ca", 0.1281, 0.1133, 0.65], ["Ca", 0.8146, 0.0644, 0.4788], ["Ca", 0.1315, 0.6146, 0.7345], ["O", 0.5364, 0.2294, 0.2405], ["O", 0.1349, 0.1201, 0.5661], ["O", 0.24, 0.1588, 0.2293], ["O", 0.1347, 0.6168, 0.4841], ["Ca", 0.5479, 0.3101, 0.8145], ["O", 0.7158, 0.9881, 0.2461], ["O", 0.1585, 0.1383, 0.3971], ["Ca", 0.3322, 0.0927, 0.7253], ["O", 0.699, 0.7189, 0.5631], ["O", 0.131, 0.1259, 0.7338], ["O", 0.4748, 0.6467, 0.4873], ["O", 0.0404, 0.7799, 0.3974], ["O", 0.3549, 0.8288, 0.2379], ["Ca", 0.7736, 0.0434, 0.8148], ["O", 0.6537, 0.164, 0.8105], ["O", 0.2897, 0.5474, 0.8898], ["O", 0.7219, 0.766, 0.3945], ["Ca", 0.7056, 0.22, 0.5621], ["O", 0.2627, 0.5038, 0.735], ["O", 0.7549, 0.5002, 0.8155], ["H", 0.7811, 0.9868, 0.2242], ["H", 0.1681, 0.1363, 0.2065], ["H", 0.6909, 0.617, 0.2366], ["H", 0.544, 0.2663, 0.2083], ["H", 0.7936, 0.7635, 0.9178], ["H", 0.5318, 0.276, 0.92], ["H", 0.9009, 0.8651, 0.8491], ["H", 0.2813, 0.6156, 0.9073]]}, "structure_after_r2scan": {"lattice_angstrom": [[11.424, 0.0, 0.0], [-5.712, 9.894, 0.0], [0.0, 0.0, 27.438]], "sites_fractional": [["W", 0.0875, 0.6872, 0.0619], ["Se", 0.7557, 0.3542, 0.0005], ["Se", 0.7541, 0.3541, 0.1227], ["W", 0.2516, 0.0206, 0.0611], ["Se", 0.9217, 0.6872, 0.0009], ["Se", 0.9198, 0.6874, 0.1225], ["W", 0.0866, 0.1873, 0.0614], ["Se", 0.7527, 0.8545, 0.0008], ["Se", 0.7542, 0.8551, 0.1225], ["W", 0.2539, 0.5223, 0.0625], ["Se", 0.9205, 0.1887, 0.0004], ["Se", 0.9205, 0.1882, 0.1228], ["W", 0.4207, 0.8557, 0.0621], ["Se", 0.0878, 0.5212, 0.0004], ["Se", 0.0858, 0.5205, 0.123], ["W", 0.4196, 0.3545, 0.0612], ["Se", 0.0861, 0.0215, 0.9996], ["Se", 0.0852, 0.0201, 0.122], ["W", 0.5866, 0.6881, 0.062], ["Se", 0.2528, 0.3559, 0.001], ["Se", 0.253, 0.3537, 0.1228], ["W", 0.7537, 0.0218, 0.0615], ["Se", 0.42, 0.6887, 0.0013], ["Se", 0.4209, 0.6895, 0.1232], ["W", 0.5875, 0.1883, 0.0611], ["Se", 0.2536, 0.854, 0.0007], ["Se", 0.2532, 0.8555, 0.1227], ["W", 0.7535, 0.52, 0.0615], ["Se", 0.4186, 0.1868, 0.0004], ["Se", 0.4201, 0.1876, 0.1214], ["W", 0.92, 0.8543, 0.0612], ["Se", 0.5869, 0.5223, 0.0008], ["Se", 0.5865, 0.5201, 0.1223], ["W", 0.9214, 0.355, 0.0617], ["Se", 0.5866, 0.0208, 0.0005], ["Se", 0.5878, 0.0228, 0.1228], ["O", 0.1752, 0.6049, 0.3145], ["O", 0.9943, 0.2276, 0.8202], ["O", 0.7953, 0.7051, 0.8911], ["O", 0.0554, 0.2633, 0.6522], ["O", 0.2616, 0.7309, 0.8026], ["O", 0.3645, 0.8091, 0.4031], ["O", 0.9357, 0.4143, 0.5671], ["Ca", 0.7303, 0.7098, 0.4771], ["Ca", 0.9605, 0.9236, 0.3986], ["O", 0.5278, 0.7399, 0.3228], ["Ca", 0.1928, 0.1136, 0.3113], ["O", 0.2687, 0.9884, 0.6496], ["Ca", 0.6014, 0.8444, 0.7255], ["Ca", 0.6594, 0.6038, 0.3333], ["Ca", 0.3738, 0.7675, 0.4886], ["O", 0.9541, 0.9059, 0.8209], ["O", 0.8469, 0.0732, 0.3926], ["Ca", 0.9331, 0.4044, 0.6516], ["O", 0.9458, 0.4139, 0.397], ["O", 0.3085, 0.0331, 0.8082], ["Ca", 0.5532, 0.7826, 0.4113], ["O", 0.7002, 0.683, 0.7333], ["Ca", 0.2664, 0.9366, 0.5665], ["O", 0.6191, 0.8595, 0.6434], ["Ca", 0.6118, 0.3625, 0.6458], ["Ca", 0.8347, 0.5637, 0.5657], ["Ca", 0.3852, 0.3281, 0.4015], ["Ca", 0.1788, 0.5714, 0.2326], ["Ca", 0.1293, 0.8194, 0.81], ["O", 0.5022, 0.1538, 0.4028], ["O", 0.6043, 0.9318, 0.4785], ["Ca", 0.3698, 0.6114, 0.8114], ["Ca", 0.0587, 0.2603, 0.5667], ["Ca", 0.611, 0.8546, 0.5595], ["Ca", 0.2693, 0.4791, 0.6513], ["Ca", 0.6845, 0.6687, 0.8163], ["O", 0.819, 0.5503, 0.6517], ["O", 0.9306, 0.4048, 0.7369], ["Ca", 0.3954, 0.2341, 0.5592], ["Ca", 0.4208, 0.3848, 0.2362], ["Ca", 0.6855, 0.1797, 0.728], ["O", 0.8479, 0.5865, 0.3164], ["Ca", 0.8251, 0.0576, 0.6485], ["O", 0.4821, 0.474, 0.8164], ["O", 0.9617, 0.39, 0.2355], ["O", 0.2642, 0.4547, 0.3989], ["Ca", 0.5084, 0.0643, 0.4792], ["Ca", 0.9358, 0.9036, 0.7351], ["Ca", 0.4758, 0.9649, 0.6386], ["O", 0.9753, 0.9417, 0.3143], ["O", 0.7272, 0.2433, 0.4796], ["Ca", 0.1666, 0.1089, 0.4822], ["Ca", 0.0589, 0.761, 0.482], ["Ca", 0.9486, 0.4108, 0.4834], ["O", 0.2641, 0.9641, 0.4833], ["Ca", 0.2877, 0.9676, 0.3989], ["O", 0.1423, 0.601, 0.6537], ["Ca", 0.8036, 0.5066, 0.8957], ["O", 0.9397, 0.9169, 0.4821], ["O", 0.8317, 0.5745, 0.4805], ["Ca", 0.0612, 0.7642, 0.6542], ["Ca", 0.8768, 0.3532, 0.8181], ["O", 0.6095, 0.4047, 0.5614], ["O", 0.8268, 0.0636, 0.5639], ["Ca", 0.9316, 0.4437, 0.3108], ["Ca", 0.3653, 0.816, 0.3186], ["Ca", 0.4718, 0.4611, 0.7316], ["Ca", 0.761, 0.2018, 0.2414], ["Ca", 0.5016, 0.5337, 0.5619], ["Ca", 0.4099, 0.4086, 0.8932], ["Ca", 0.1658, 0.6082, 0.5711], ["O", 0.3414, 0.523, 0.2395], ["O", 0.8131, 0.0367, 0.7336], ["Ca", 0.8277, 0.5542, 0.7368], ["Ca", 0.457, 0.9429, 0.8057], ["O", 0.2746, 0.9638, 0.3104], ["Ca", 0.1652, 0.6049, 0.3991], ["Ca", 0.7116, 0.702, 0.649], ["Ca", 0.7381, 0.1983, 0.3962], ["O", 0.5445, 0.2963, 0.7277], ["Ca", 0.0533, 0.2631, 0.7386], ["O", 0.0319, 0.7482, 0.7376], ["Ca", 0.5619, 0.2718, 0.3313], ["O", 0.7359, 0.2375, 0.3172], ["O", 0.935, 0.9055, 0.6515], ["O", 0.0504, 0.2624, 0.481], ["O", 0.2632, 0.4658, 0.5676], ["Ca", 0.2809, 0.4543, 0.4836], ["O", 0.3946, 0.344, 0.3159], ["Ca", 0.0828, 0.3338, 0.8909], ["Ca", 0.0566, 0.2628, 0.3995], ["O", 0.574, 0.3431, 0.899], ["Ca", 0.8517, 0.5643, 0.3981], ["Ca", 0.1574, 0.1229, 0.8227], ["Ca", 0.9409, 0.9067, 0.566], ["Ca", 0.5245, 0.7405, 0.2385], ["O", 0.7144, 0.2039, 0.6468], ["Ca", 0.778, 0.9374, 0.3251], ["O", 0.9426, 0.4243, 0.8947], ["Ca", 0.0386, 0.7833, 0.3138], ["O", 0.4918, 0.1067, 0.5624], ["O", 0.4902, 0.9756, 0.7234], ["O", 0.3748, 0.8115, 0.5683], ["O", 0.583, 0.8145, 0.8088], ["Ca", 0.3324, 0.5193, 0.322], ["O", 0.4833, 0.4796, 0.6467], ["Ca", 0.6216, 0.3737, 0.4731], ["O", 0.6204, 0.4449, 0.3926], ["O", 0.2128, 0.237, 0.8914], ["Ca", 0.3526, 0.0017, 0.2336], ["O", 0.3821, 0.3156, 0.4862], ["O", 0.6224, 0.5949, 0.2458], ["O", 0.0453, 0.7617, 0.5678], ["Ca", 0.1408, 0.1, 0.6516], ["Ca", 0.8333, 0.0594, 0.4795], ["Ca", 0.1495, 0.606, 0.7354], ["O", 0.5528, 0.2093, 0.2371], ["O", 0.158, 0.1129, 0.5672], ["O", 0.2579, 0.1476, 0.2271], ["O", 0.1533, 0.6097, 0.4838], ["Ca", 0.5617, 0.2995, 0.8135], ["O", 0.7269, 0.9752, 0.2446], ["O", 0.1741, 0.129, 0.3963], ["Ca", 0.3409, 0.074, 0.7269], ["O", 0.719, 0.7203, 0.5635], ["O", 0.1456, 0.1157, 0.7359], ["O", 0.4944, 0.6472, 0.4873], ["O", 0.0558, 0.7734, 0.3966], ["O", 0.3642, 0.811, 0.2349], ["Ca", 0.7875, 0.0344, 0.8147], ["O", 0.6697, 0.1564, 0.8112], ["O", 0.2976, 0.5305, 0.8904], ["O", 0.739, 0.7619, 0.3936], ["Ca", 0.7235, 0.2136, 0.5638], ["O", 0.281, 0.496, 0.7363], ["O", 0.7711, 0.4912, 0.8158], ["H", 0.7985, 0.9747, 0.226], ["H", 0.1794, 0.1237, 0.2075], ["H", 0.7106, 0.6063, 0.2394], ["H", 0.5619, 0.2529, 0.2062], ["H", 0.7929, 0.7596, 0.9173], ["H", 0.5484, 0.26, 0.916], ["H", 0.9152, 0.8536, 0.8507], ["H", 0.2876, 0.6029, 0.9037]]}, "definitions": "The barrier for holes is the channel's valence edge less the insulator's, and that for electrons is the insulator's conduction edge less the channel's. By our own rule, the glass's valence edge passes over one filled level for every 20 anions, which in oxides usually puts it 0.2 to 0.7 eV under the highest, and with nitrogen can put it further. Its conduction edge passes over up to as many empty levels that are spread over fewer than ten atoms.", "notes_on_the_results": {"caveats": ["Half or more of this design's stacks partly crystallised, so its mean barriers aren't those of a wholly amorphous insulator."]}, "run_times": ["r²SCAN and HSE06 on the channel in our DFT code, 2 runs (3 to 12 atoms): 24 to 45 s each on 16 vCPUs (AMD EPYC, Intel Xeon).", "melt, quench and vibrations of the glass with PET-MAD, 6 runs (112 atoms): 1,870 to 2,284 s each on 4 vCPUs (AMD EPYC).", "r²SCAN relaxation of the glass in our DFT code, 6 runs (112 atoms): 133 to 741 s each on 16 vCPUs (AMD EPYC).", "levels of the glass in our DFT code, once with HSE06 and twice with dielectric-dependent PBE0, 6 runs (112 atoms): 326 to 710 s each on 16 vCPUs (AMD EPYC, Intel Xeon).", "melt and quench of the film with PET-MAD, 16 runs (144 atoms): 1,936 to 2,620 s each on 4 vCPUs (AMD EPYC).", "relaxation of the sheet on the film with PET-MAD and D3, 16 runs (180 atoms): 167 to 619 s each on 4 vCPUs (AMD EPYC, Intel Xeon).", "r²SCAN+rVV10 relaxation of the stack in our DFT code, 16 runs (180 atoms): 101 to 288 s each on 16 vCPUs (AMD EPYC, Intel Xeon)."]}